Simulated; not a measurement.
{"subject": "Segregation of Mo in place of Si to the (112)[1-10] symmetric tilt boundary of WSi2 (C11b)", "series": ["Guests in place of Si at the (112)[1-10] symmetric tilt boundary of WSi2 (C11b), in which the guest changes", "Mo in place of Si at the grain boundaries of WSi2 (C11b), in which the boundary changes"], "method": "Plane-wave PAW r²SCAN, at a cutoff of 450 eV, with no spin–orbit coupling, zero-point energy or entropy. The periodic cell has 168 sites and one guest for every 0.82 nm² of the boundary, 9.1 Å from its images. Its size is fixed, and its second boundary, whose atoms are held, is 14.1 Å away. The learned potential PET-MAD proposed forms at the boundary from 36 starts. r²SCAN relaxed 4 of those forms, mostly the likeliest to be lowest. The perfect crystal, in a cell of 81 sites, was searched likewise. Throughout, the perfect crystal included, the guest replaces one Si atom. It may prefer another sort of site, which isn't compared here. A guest beside a vacancy wasn't tried, and a large one may lie lower there. Relaxations ran to 0.015 eV/Å, looser than the program's default, on 5 k-points with a Gaussian smearing of 0.25 eV. Each energy is a single point on 24 k-points, at a smearing of 0.15 eV, with a search for lower electronic states, extrapolated to no smearing. In those the program solves a few k-points and interpolates to the rest, which isn't its default, and the search's trials take a coarser mesh. The other cells' meshes are about as dense. The other methods are such single points on r²SCAN's lowest structures, scaled to their own volume of WSi2: PBEsol (330 eV, lengths × 0.9988) and RPBE (330 eV, lengths × 1.011). Neighbours are an element's atoms up to 1.25 times as far as its nearest. A segregation energy is a form's energy less that of the guest's lowest form in the perfect crystal, so a negative one means that the boundary binds it. Whether the guest would dissolve or precipitate isn't tested.", "known_errors": "In our tests on 6 cases in conducting compounds, twice the area moved the lowest segregation energy by 0.03 eV on average (3% of the mean size, and at most 0.05 eV), and the change in the work of separation by 0.02 eV on average (2% of the mean size, and at most 0.03 eV). Harder searches on other potentials found a form over 0.05 eV lower, in the bulk or at the boundary, in 1 of 20 random cases, and on the faces in 1 of 20. The wider cells were of NiAl, RuAl and TiN, the searches were in those, ZrN and TaN, and neither had a silicide or an antisite. In MoSi2 and WSi2 a defect's energy can converge slowly with the cell's size. So a weak binding's sign may differ at a lower coverage. For Si sites at this twin the two cells' errors mostly cancel, so the perfect crystal's usual cell is kept. ", "lab_check": "Too few measurements could be compared to pass or fail our segregation energies in conducting compounds. Against the only one, a loosely measured free energy in NiAl, r²SCAN bound the guest too strongly, by 438% of the measured size.", "clean_boundary": {"method": "r²SCAN", "crystal": "C11b", "disorientation_deg": 60.27, "energy_J_m2": 1.663, "excess_volume_A": 0.39, "work_of_separation_J_m2": 3.43, "roomiest_hole_radius_A": 2.3, "roomiest_hole_radius_in_the_bulk_A": 1.74, "repeat_in_coincidence_cells": 1, "found_by": "A search of 8,055 trials on interatomic potentials, ranked by the learned PET-MAD, varied the grains' slide, the boundary's number of atoms and its repeat, at the crystal's composition. r²SCAN relaxed the lowest candidates, and this is the lowest of those that ended soundly, or the simplest that ties with it. Another form lies within 3% of its energy."}, "in_the_perfect_crystal": [{"form": "in place of Si", "r²SCAN": {"site_without_the_guest": {"neighbours": "9 Si at a mean 2.88 Å and 5 W at a mean 2.61 Å", "Voronoi_volume_A3": 13.4}, "guest_to_neighbours_A": {"W": [2.58, 2.68, 2.68, 2.68, 2.68], "Si": [2.64, 2.64, 2.64, 2.64, 2.64, 3.19, 3.19, 3.19, 3.19]}, "guest_Voronoi_volume_A3": 13.9, "largest_move_of_the_host_A": 0.04, "guest_Bader_charge_e": 0.43, "guest_Hirshfeld_moment_muB": 0.88}, "PBEsol": {"guest_Hirshfeld_moment_muB": 0.59}, "RPBE": {"guest_Hirshfeld_moment_muB": 0.72}}], "at_the_boundary": [{"form": "off its site, on the plane, with one Si site left empty 1.5 Å away", "such_places_per_nm2": 9.75, "r²SCAN": {"site_without_the_guest": {"neighbours": "4 Si at a mean 2.47 Å and 4 W at a mean 2.62 Å", "Voronoi_volume_A3": 14.0}, "guest_off_that_site_A": 1.51, "guest_to_neighbours_A": {"Si": [2.4, 2.65, 2.65, 2.65, 2.65], "W": [2.6, 2.6, 3.17, 3.17]}, "guest_Voronoi_volume_A3": 16.1, "largest_move_of_the_host_A": 1.78, "guest_Bader_charge_e": 0.38, "guest_Hirshfeld_moment_muB": 0.0, "segregation_energy_eV": -2.82}, "PBEsol": {"guest_Hirshfeld_moment_muB": 0.0}, "RPBE": {"guest_Hirshfeld_moment_muB": 0.0}}, {"form": "in place of Si, 2.8 Å from the plane", "such_places_per_nm2": 9.75, "r²SCAN": {"site_without_the_guest": {"neighbours": "5 W at a mean 2.64 Å and 9 Si at a mean 2.86 Å", "Voronoi_volume_A3": 13.7}, "guest_off_that_site_A": 0.41, "guest_to_neighbours_A": {"Si": [2.51, 2.61, 2.69, 2.69, 2.73, 2.73, 2.98], "W": [2.58, 2.69, 2.69, 2.69, 2.99]}, "guest_Voronoi_volume_A3": 14.1, "largest_move_of_the_host_A": 0.18, "guest_Bader_charge_e": 0.32, "guest_Hirshfeld_moment_muB": 0.0, "segregation_energy_eV": -1.44}}, {"form": "in place of Si, 1.3 Å from the plane (the roomiest site)", "such_places_per_nm2": 9.75, "r²SCAN": {"site_without_the_guest": {"neighbours": "5 W at a mean 2.66 Å and 5 Si at a mean 2.65 Å", "Voronoi_volume_A3": 14.6}, "guest_off_that_site_A": 0.39, "guest_to_neighbours_A": {"W": [2.55, 2.62, 2.68, 2.88, 3.01], "Si": [2.59, 2.62, 2.62, 2.78, 2.89, 3.2]}, "guest_Voronoi_volume_A3": 15.7, "largest_move_of_the_host_A": 0.27, "guest_Bader_charge_e": 0.35, "guest_Hirshfeld_moment_muB": 0.0, "segregation_energy_eV": -1.21}}, {"form": "in place of Si, 3.6 Å from the plane (the tightest site)", "such_places_per_nm2": 9.75, "r²SCAN": {"site_without_the_guest": {"neighbours": "5 Si at a mean 2.57 Å and 5 W at a mean 2.60 Å", "Voronoi_volume_A3": 13.0}, "guest_to_neighbours_A": {"Si": [2.47, 2.61, 2.65, 2.68, 2.68, 2.93, 2.93], "W": [2.49, 2.63, 2.66, 2.67, 2.89]}, "guest_Voronoi_volume_A3": 13.5, "largest_move_of_the_host_A": 0.17, "guest_Bader_charge_e": 0.38, "guest_Hirshfeld_moment_muB": 0.0, "segregation_energy_eV": -0.49}}], "lowest_form": {"segregation_energy_eV": {"r²SCAN": -2.82, "PBEsol": -2.82, "RPBE": -2.65}, "agreement": "The methods agree on the sign. In r²SCAN, PBEsol and RPBE the boundary binds the guest. They span 0.17 eV, or 6% of the largest."}, "cohesion": {"method": "The cell is parted at the weakest cut that was found for the clean boundary (others may be as weak) by 13 Å of vacuum, with a dipole correction, and relaxed. The change in the work of separation is the guest's energy on the faces less that in its lowest form at the boundary (Rice and Wang's measure), so a positive one strengthens it and a negative one embrittles it. This is ideal brittle parting, with no plasticity, and it matters only as far as the guest gathers there. r²SCAN relaxed 2 of the potential's forms on the faces.", "lab_check": "Too few measurements could be compared to pass or fail our changes to cohesion in conducting compounds. r²SCAN had the right sign for 0 of 2 guests that mechanical tests find to strengthen NiAl's boundaries, or for 2 of 2 with the guest left where the cut finds it. No other compound was checked.", "with_the_guest_in_its_lowest_form_on_or_just_under_either_face": {"form": "in place of Si, 0.9 Å beneath the outermost plane of a face that ends in Si, though open to the vacuum", "r²SCAN": {"site_without_the_guest": {"neighbours": "4 Si at a mean 2.50 Å and 4 W at a mean 2.62 Å", "Voronoi_volume_A3": 15.7}, "guest_off_that_site_A": 0.65, "guest_to_neighbours_A": {"Si": [2.58, 2.61, 2.63, 2.64, 3.03], "W": [2.62, 2.72, 2.73, 3.15]}, "largest_move_of_the_host_A": 0.32, "guest_Bader_charge_e": 0.37, "guest_Hirshfeld_moment_muB": 0.0, "change_in_work_function_eV": 0.03, "segregation_energy_eV": -2.7}, "PBEsol": {"guest_Hirshfeld_moment_muB": 0.0}, "RPBE": {"guest_Hirshfeld_moment_muB": 0.0}, "change_in_work_of_separation_eV_per_guest": {"r²SCAN": 0.12, "PBEsol": 0.08, "RPBE": 0.12}, "at_this_coverage": {"r²SCAN": {"J_m2": 0.02, "percent_of_the_clean_work": 0.7}}, "agreement": "The methods agree on the sign. In r²SCAN, PBEsol and RPBE it raises the work of separation of the boundary. They span 0.04 eV, or 33% of the largest."}, "with_the_guest_left_where_that_cut_finds_it": "the same form"}, "structure": {"about": "The lowest form at the boundary, relaxed in r²SCAN, in Å, from the guest outwards. The boundary is normal to z.", "cell": [[9.084, 0.0, 0.0], [4.542, 9.029, 0.0], [0.0, 0.0, 28.266]], "atoms": "Mo 0.00 0.00 0.00; Si 0.00 -2.40 0.00; W 0.00 1.34 -2.23; W 0.00 1.34 2.23; Si -2.24 0.21 1.40; Si -2.24 0.21 -1.40; Si 2.24 0.21 1.40; Si 2.24 0.21 -1.40; W -2.41 -2.06 0.00; W 2.41 -2.06 0.00; W -2.24 2.48 0.00; W 2.24 2.48 0.00; Si 0.00 -0.96 -3.41; Si 0.00 -0.96 3.41; Si 0.00 3.52 -1.12; Si 0.00 3.52 1.13; W 0.00 -3.29 -2.25; W 0.00 -3.29 2.25; Si -2.25 -2.08 -2.76; Si -2.25 -2.08 2.76; Si 2.25 -2.08 -2.76; Si 2.25 -2.08 2.76; Si -2.28 2.44 -2.78; Si -2.28 2.44 2.78; Si 2.28 2.44 -2.78; Si 2.28 2.44 2.78; W -2.26 0.17 -4.10; W -2.26 0.17 4.10; W 2.26 0.17 -4.10; W 2.26 0.17 4.10; Si -4.54 -1.00 1.14; Si -4.54 -1.00 -1.14; Si 0.00 1.27 -4.80; Si 0.00 1.27 4.80; Si 0.00 3.55 -3.57; Si 0.00 3.55 3.57; Si -2.30 -4.28 1.35; Si -2.30 -4.28 -1.35; Si 2.30 -4.28 1.35; Si 2.30 -4.28 -1.35; W 4.54 1.29 2.24; W 4.54 1.29 -2.24; Si 0.00 -3.22 -4.80; Si 0.00 -3.22 4.81; Si 4.54 3.46 -1.13; Si 4.54 3.47 1.13; Si -4.54 -0.98 -3.57; Si -4.54 -0.98 3.57; W -4.54 -3.22 -2.22; W -4.54 -3.22 2.22; W 0.00 -0.97 -6.09; W 0.00 -0.97 6.09; Si -2.26 -2.08 -5.42; Si -2.26 -2.08 5.42; Si 2.27 -2.08 -5.42; Si 2.27 -2.08 5.42; Si -2.27 2.43 -5.43; Si -2.27 2.43 5.43; Si 2.28 2.43 -5.43; Si 2.28 2.43 5.43; W -2.27 -4.34 -4.11; W -2.27 -4.34 4.11; W 2.27 -4.34 -4.11; W 2.27 -4.34 4.11; Si 4.54 1.29 -4.77; Si 4.54 1.29 4.77; Si 4.54 3.56 -3.55; Si 4.54 3.56 3.55; W 0.00 3.54 -6.11; W 0.00 3.54 6.11; Si -2.27 0.15 -6.73; Si 2.27 0.15 -6.73; Si -2.27 0.15 6.73; Si 2.27 0.15 6.73; Si -4.54 -3.23 -4.77; Si -4.54 -3.23 4.77; Si 0.00 1.29 -7.42; Si 0.00 1.29 7.42; W -4.54 -0.97 -6.11; W -4.54 -0.97 6.11; Si 0.00 -3.23 -7.42; Si 0.00 -3.23 7.42; Si -2.27 -4.36 -6.72; Si -2.27 -4.36 6.72; Si 2.27 -4.36 -6.72; Si 2.27 -4.36 6.72; W 4.54 3.54 -6.11; W 4.54 3.54 6.11; W -2.27 -2.10 -8.03; W -2.27 -2.10 8.03; W 2.27 -2.10 -8.03; W 2.27 -2.10 8.03; W -2.27 2.41 -8.03; W -2.27 2.41 8.03; W 2.27 2.41 -8.03; W 2.27 2.41 8.03; Si 0.00 -0.99 -8.70; Si 0.00 -0.99 8.70; Si 4.54 1.29 -7.42; Si 4.54 1.29 7.42; Si -4.54 -3.23 -7.42; Si -4.54 -3.23 7.42; Si 0.00 3.52 -8.71; Si 0.00 3.52 8.71; Si -2.27 0.15 -9.38; Si -2.27 0.15 9.38; Si 2.27 0.15 -9.38; Si 2.27 0.15 9.38; Si -4.54 -0.99 -8.71; Si -4.54 -0.99 8.71; W 0.00 1.27 -10.04; W 0.00 1.27 10.04; Si 4.54 3.52 -8.71; Si 4.54 3.52 8.71; W 0.00 -3.25 -10.04; W 0.00 -3.25 10.04; Si -2.27 -4.37 -9.38; Si -2.27 -4.37 9.38; Si 2.27 -4.37 -9.38; Si 2.27 -4.37 9.38; Si -2.27 -2.11 -10.58; Si 2.27 -2.11 -10.58; Si -2.27 -2.11 10.58; Si 2.27 -2.11 10.58; Si -2.27 2.41 -10.58; Si 2.27 2.41 -10.58; Si -2.27 2.40 10.58; Si 2.27 2.40 10.58; W 4.54 1.27 -10.04; W 4.54 1.27 10.04; Si 0.00 -1.00 11.37; Si 0.00 -1.00 -11.37; W -4.54 -3.25 -10.04; W -4.54 -3.25 10.04; Si 0.00 3.52 -11.37; Si 0.00 3.52 11.37; W -2.27 0.14 -11.92; W -2.27 0.14 11.92; W 2.27 0.14 -11.92; W 2.27 0.14 11.92; Si -4.54 -1.00 -11.37; Si -4.54 -1.00 11.37; Si 4.54 3.52 -11.37; Si 4.54 3.52 11.37; Si 0.00 1.18 -12.79; Si 0.00 1.18 12.79; W -2.27 -4.37 -11.92; W -2.27 -4.37 11.92; W 2.27 -4.37 -11.92; W 2.27 -4.37 11.92; Si 0.00 -3.34 -12.79; Si 0.00 -3.34 12.79; Si -2.27 -2.06 -13.01; Si 2.27 -2.06 -13.01; Si -2.27 -2.06 13.01; Si 2.27 -2.06 13.01; Si -2.27 2.45 -13.01; Si 2.27 2.45 -13.01; Si -2.27 2.45 13.01; Si 2.27 2.45 13.01; Si 4.54 1.18 -12.79; Si 4.54 1.18 12.79; Si -4.54 -3.34 -12.79; Si -4.54 -3.34 12.79; W 0.00 -1.04 -14.13; W 0.00 3.48 -14.13; W -4.54 -1.04 -14.13; W 4.54 3.48 -14.13"}, "run_times": ["relaxations with the learned potential PET-MAD, which propose the guest's sites, 3 runs (81 to 168 atoms): 36 to 311 s each on 16 vCPUs (AMD EPYC, Intel Xeon).", "r²SCAN relaxation, 13 runs (81 to 168 atoms): 51 to 1,279 s each on 8 vCPUs (AMD EPYC, AMD EPYC 9755, Intel Xeon).", "r²SCAN single point, with a search for lower electronic states, in the DFT code, 2 runs (81 atoms): 245 to 507 s each on 8 vCPUs (AMD EPYC, Intel Xeon).", "r²SCAN single point, with a search for lower electronic states, in the DFT code, 6 runs (81 to 168 atoms): 154 to 905 s each on 16 vCPUs (AMD EPYC, AMD EPYC 9755, Intel Xeon, Intel Xeon 6975P-C).", "PBEsol stresses of the perfect crystal, for its lattice, in the DFT code (3 atoms): 22 s on 16 vCPUs (AMD EPYC).", "PBEsol single point, with a search for lower electronic states, in the DFT code, 2 runs (81 atoms): 135 to 205 s each on 8 vCPUs (Intel Xeon).", "RPBE stresses of the perfect crystal, for its lattice, in the DFT code (3 atoms): 25 s on 16 vCPUs (AMD EPYC).", "RPBE single point, with a search for lower electronic states, in the DFT code, 2 runs (81 atoms): 147 to 193 s each on 8 vCPUs (AMD EPYC, Intel Xeon).", "PBEsol single point, with a search for lower electronic states, in the DFT code, 2 runs (168 atoms): 231 to 292 s each on 16 vCPUs (Intel Xeon).", "RPBE single point, with a search for lower electronic states, in the DFT code, 2 runs (168 atoms): 273 to 528 s each on 16 vCPUs (Intel Xeon).", "r²SCAN single point, with a search for lower electronic states, in the DFT code, in which at least one calculation stopped for want of memory, 2 runs: 309 to 517 s each on 16 vCPUs (Intel Xeon).", "r²SCAN single point, with a search for lower electronic states, in the DFT code, 2 runs (168 atoms): 593 to 636 s each on 32 vCPUs (AMD EPYC, Intel Xeon).", "PBEsol single point, with a search for lower electronic states, in the DFT code, 2 runs (168 atoms): 26 to 28 s each on one H100.", "RPBE single point, with a search for lower electronic states, in the DFT code, 2 runs (168 atoms): 26 to 36 s each on one H100."]}